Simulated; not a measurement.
{"formula": "SrNi3B", "space_group": "Imma", "property": "electric field gradients and quadrupole couplings", "method": {"name": "r²SCAN", "program": "our DFT code", "known_error": "In our tests on 74 crystals, 83 quadrupole couplings of various elements lay typically 10% from the measured ones, and within 25% four times in five, though small ones can be far off."}, "notes": ["The gradients are for atoms at rest. Vzz is the tensor's principal value of largest size. A coupling is the size of eQVzz/h, for the isotope's tabulated quadrupole moment Q (Stone, IAEA, INDC(NDS)-0833, 2021). A site's number counts its element's sites in the structure's order."], "caution": "Some of these results are doubtful; see the notes after them.", "values": {"sites": {"Sr": {"Vzz_1e21_V_per_m2": 1.53, "asymmetry": 0.99, "isotope": "87Sr", "quadrupole_coupling_size_MHz": 11.3, "highest_NQR_line_MHz": 1.72}, "Ni1": {"Vzz_1e21_V_per_m2": -4.73, "asymmetry": 0.46, "isotope": "61Ni", "quadrupole_coupling_size_MHz": 18.5, "highest_NQR_line_MHz": 9.58}, "Ni2": {"Vzz_1e21_V_per_m2": -5.06, "asymmetry": 0.68, "isotope": "61Ni", "quadrupole_coupling_size_MHz": 19.8, "highest_NQR_line_MHz": 10.7}, "B": {"Vzz_1e21_V_per_m2": -0.98, "asymmetry": 0.47, "Vzz_axis": "along b", "isotope": "11B", "quadrupole_coupling_size_MHz": 0.965, "highest_NQR_line_MHz": 0.5}}}, "structure": {"cell": {"a": 4.99, "b": 7.412, "c": 7.919}, "sites": [["Sr", "4e", 0, 0.25, 0.423], ["Ni", "4a", 0, 0, 0], ["Ni", "8g", 0.25, 0.5831, 0.25], ["B", "4e", 0, 0.25, 0.8702]], "relaxed_in": "r²SCAN", "starting_structure": "a calculated one, made by putting other elements into a structure from the Materials Project or the Crystallography Open Database and relaxing it with the learned potential PET-OMat"}, "ground_state": {"method": "r²SCAN", "program": "our DFT code", "energy_above_hull_meV_per_atom": 28, "magnetic_order": "none"}, "repeats": [{"of": "a calculation of field gradients", "report": ["Electric field gradients at B, by VASP in r²SCAN, for the crystal at rest. Vzz is the tensor's principal value of largest size, in 10²¹ V/m², and η its asymmetry. C_Q is the size of eQVzz/h, for ¹¹B, which has spin 3/2 and Q = +40.59 mb. Every atom is held where it was in our DFT code's calculation of the field gradients.", "B: Vzz = −1.13 along b and η = 0.47, so ¹¹B has C_Q = 1.11 MHz and its NQR line at 0.574 MHz.", "Vzz at other sites: Sr −1.58 (with η = 1.00, so of unsure sign), Ni1 −5.06, Ni2 −5.34.", "In our tests in r²SCAN, gradients of over 10²¹ V/m² differed between the two codes by 2.5% in the median, and by 14% or more at one site in ten.", "The number of sites follows from the structure, which the repeat holds, so it isn't checked."]}], "notes_on_the_results": {"notes": ["By Löwdin's projections, B's p orbital along the axis of Vzz holds 1.06 electrons, and the two across it 0.87 each on average. These counts move charge from anions to cations, so they compare only between sites with like neighbours, and to about 0.03 electron. In our tests an imbalance of under 0.2 electron followed the gradient poorly.", "The gradient at Ni1 and Ni2 is less sure than the known error says. In our repeats of gradients over 0.3 × 10²¹ V/m² that passed our other checks, our DFT code's and VASP's sizes differed by over a quarter at 17 of 48 sites of Ni and 12 of 44 of Ir, against 4% of all others.", "At Sr, Ni1 and Ni2, a coarser mesh of k-points may change the gradient by up to a quarter, or by 0.04 × 10²¹ V/m² where it is small.", "Where the asymmetry is near 1, Vzz's sign and axis say little."]}, "run_times": {"this_property": ["Our DFT code, r²SCAN single point with electric field gradients, 2 runs (10 atoms): 16 s (1,296 k-points) and 29 s (2,916 k-points) on 16 vCPUs (AMD EPYC).", "Our DFT code, r²SCAN single point (10 atoms, 640 k-points): 25 s on 4 vCPUs (AMD EPYC).", "Together these used 14 vCPU-minutes."]}}